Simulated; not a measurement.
{"formula": "Gd4Cr4O11", "space_group": "P1", "property": "magnetic ordering temperature, exchange couplings and magnons", "method": {"name": "r²SCAN linear response, with a classical Monte Carlo", "program": "The DFT code and UppASD 6.0.2"}, "notes": ["These values belong to the calculated collinear order, which may well not be the real one, and another order would have others.", "The spins are turned slightly, with all the electrons free to relax, and the energy is mapped on E = −Σ J e·e over pairs of unit vectors, so a positive J favours parallel spins.", "The response leaves out the U with which the crystal was relaxed.", "The model leaves out anisotropy, which can hold a collinear order against a small gain.", "The Curie–Weiss temperature is much rougher than an ordering temperature, and can have the wrong sign where couplings compete.", "A coupling's neighbours are the number of such pairs that an atom of its first site has, on average.", "An element's sites are numbered as they come in the structure.", "The remaining notes are on the crystal's structure and ground state.", "In our tests on oxides, the gap in r²SCAN with a U missed measured ones by 0.5 eV on average, and was about as often too wide as too narrow.", "r²SCAN+U can choose the wrong magnetic order, or give one to a crystal that really has none."], "caution": "Some of these results are doubtful; see the notes after them.", "values": {"curie_temperature_K": null, "mean_field_temperature_K": 479, "curie_weiss_temperature_K": -125, "model_keeps_the_order": false, "magnon_bandwidth_meV": null, "mean_spins_with_what_they_induce_μB": {"Gd1": 6.99, "Gd2": 7.0, "Gd3": 7.02, "Gd4": 6.99, "Cr1": 3.25, "Cr2": 2.91, "Cr3": 3.27, "Cr4": 2.91}, "chief_couplings": [{"pair": "Gd4–Cr4", "distance_Å": 3.06, "neighbours": 1, "spins": "opposed", "J_meV": -5.2}, {"pair": "Gd3–Cr3", "distance_Å": 3.06, "neighbours": 1, "spins": "opposed", "J_meV": -5.3}, {"pair": "Gd1–Cr1", "distance_Å": 3.08, "neighbours": 1, "spins": "parallel", "J_meV": -5.6}, {"pair": "Gd2–Cr2", "distance_Å": 3.08, "neighbours": 1, "spins": "parallel", "J_meV": -3.7}, {"pair": "Gd3–Cr4", "distance_Å": 3.09, "neighbours": 1, "spins": "parallel", "J_meV": -3.9}, {"pair": "Gd1–Cr2", "distance_Å": 3.11, "neighbours": 1, "spins": "opposed", "J_meV": -3.7}, {"pair": "Gd2–Cr1", "distance_Å": 3.12, "neighbours": 1, "spins": "opposed", "J_meV": -4.8}, {"pair": "Cr1–Cr3", "distance_Å": 3.71, "neighbours": 1, "spins": "opposed", "J_meV": -84.8}, {"pair": "Cr1–Cr3", "distance_Å": 3.85, "neighbours": 2, "spins": "opposed", "J_meV": -13.0}, {"pair": "Cr1–Cr2", "distance_Å": 3.79, "neighbours": 1, "spins": "opposed", "J_meV": -11.5}, {"pair": "Cr1–Cr2", "distance_Å": 3.82, "neighbours": 1, "spins": "opposed", "J_meV": -9.1}, {"pair": "Cr3–Cr4", "distance_Å": 3.81, "neighbours": 2, "spins": "opposed", "J_meV": -9.0}, {"pair": "Cr2–Cr4", "distance_Å": 3.84, "neighbours": 1, "spins": "opposed", "J_meV": -8.0}, {"pair": "Cr2–Cr4", "distance_Å": 3.87, "neighbours": 1, "spins": "opposed", "J_meV": -8.8}, {"pair": "Cr2–Cr4", "distance_Å": 3.87, "neighbours": 1, "spins": "opposed", "J_meV": -5.8}]}, "structure": {"cell": {"a": 5.304, "b": 5.546, "c": 7.609, "alpha": 89.89, "beta": 89.63, "gamma": 89.57}, "sites": [["Gd", "1a", 0, 0, 0], ["Gd", "1a", 0.0212, 0.1186, 0.5011], ["Gd", "1a", 0.5069, 0.6345, 0.5122], ["Gd", "1a", 0.5417, 0.5072, 0.0141], ["Cr", "1a", 0.0236, 0.5581, 0.7557], ["Cr", "1a", 0.0242, 0.5639, 0.2576], ["Cr", "1a", 0.5076, 0.0721, 0.7572], ["Cr", "1a", 0.5159, 0.068, 0.2565], ["O", "1a", 0.1217, 0.5919, 0.0066], ["O", "1a", 0.2106, 0.8649, 0.705], ["O", "1a", 0.2208, 0.8603, 0.3077], ["O", "1a", 0.3229, 0.3645, 0.3167], ["O", "1a", 0.4148, 0.1027, 0.0085], ["O", "1a", 0.6063, 0.0389, 0.506], ["O", "1a", 0.7048, 0.7567, 0.8067], ["O", "1a", 0.7207, 0.7693, 0.2104], ["O", "1a", 0.8166, 0.2654, 0.8037], ["O", "1a", 0.8239, 0.2651, 0.2067], ["O", "1a", 0.9254, 0.5314, 0.5064]], "relaxed_in": "r²SCAN+U (U = 1 eV on Cr)", "starting_structure": "a calculated one from the Open Quantum Materials Database"}, "ground_state": {"method": "r²SCAN+U", "program": "dft", "energy_above_hull_meV_per_atom": 81, "magnetic_order": "ferrimagnetic"}, "notes_on_the_results": {"notes": ["In this calculation it is an insulator.", "All of one atom's couplings add up to: Gd1 +3.25, Gd2 +3.37, Gd3 +6.88, Gd4 +1.24, Cr1 +138, Cr2 +44.7, Cr3 +146, Cr4 +47.1 meV. In such a sum each counts as positive where it favours this order. The model fades them out between 7 and 14 Å, and each sum is of the faded ones, though the chief couplings are given whole. In the model, parallel spins lie 57 meV per spin above this order, with the structure held.", "Cooled in UppASD, the model ends in a spiral or canted state, 0.05 meV per spin below this order. That gain is 0.2% of the cooled state's energy. In that state the Gd4–Cr3 pairs at 3.12 Å that are parallel in this order have a mean cosine of +0.43, and the Gd4–Cr2 pairs at 3.19 Å that are parallel in this order have a mean cosine of +0.27.", "In a classical Monte Carlo (UppASD) the cooled state orders at 199 K, against 479 K in mean field. Since that state isn't the collinear order that was calculated, only the mean-field figure, which is nearly the same for both, is given as a value.", "The response is on a k-mesh of 96 points, with a smearing of 0.05 eV.", "With the same couplings, quantum spins that all had one S would have mean-field and Curie–Weiss temperatures (S + 1)/S times as large as these classical ones. But the model's moments differ in size, and if the real spins do too, no such factor holds.", "For Cr, Mn, Fe and Ni, r²SCAN's couplings are usually too strong (judging by Alaei et al., arXiv:2504.15764). Classical spins order too low, which partly hides that in the temperature.", "The remaining notes are on the crystal's structure and ground state.", "The lowest calculated mixture of competing phases rests on the fitted energy of Cr, with which that metal's compounds are usually off by 0.1 eV for each of its atoms, and seldom by over 0.3. Alloys and other metal-rich compounds of Cr are left out in r²SCAN+U, and one of them might lower the mixture.", "Its opposed Gd and Cr moments are equal, as in an antiferromagnet, and it counts as ferrimagnetic only because no symmetry relates their sites."]}, "run_times": {"this_property": ["r²SCAN single point (19 atoms, 64 k-points, spin-polarised, light settings): 15 s on 16 vCPUs (Intel Xeon).", "r²SCAN single point with exchange couplings (19 atoms, 96 k-points, spin-polarised): 9.7 min on 16 vCPUs (Intel Xeon).", "UppASD, classical Heisenberg Monte Carlo temperature scan with the model's ground state (8 spins and 1,614 couplings per cell, supercells of some thousands of spins): 4.2 min on 2 vCPUs (AMD EPYC).", "Together these used 2.8 vCPU-hours."]}}